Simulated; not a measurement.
{"formula": "Li2CdGeS4", "space_group": "Pmn2_1", "property": "the band gap in LAK, TASK, mTASK or HLE17, semilocal stand-ins for a hybrid", "method": {"name": "a meta-GGA made for gaps, starting from the crystal as relaxed in r²SCAN", "program": "VASP 6.6.1", "settings": {"functional": "TASK"}, "run_in": "TASK", "in_general": "Each meta-GGA is self-consistent on the ground state's structure and magnetic order, without spin–orbit coupling. In our tests against measured gaps, mean errors for s–p semiconductors and wide-gap insulators were: TASK +0.1 and −0.5 eV, mTASK +0.4 and +0.5, LAK −0.2 and −2.4, HLE17 −0.3 and −1.7, and r²SCAN −0.6 and −2.5. All were low for oxides with empty d shells, and TASK averaged −0.7 in oxides and fluorides. VASP gives the levels, and our own scripts find the band edges. Any check in GPAW calls Libxc through a wrapper of our own for LAK and HLE17, and makes some of its PAW files afresh."}, "structure": {"cell": {"a": 7.775, "b": 6.856, "c": 6.403}, "sites": [["Li", "4b", 0.2462, 0.1703, 0], ["Cd", "2a", 0, 0.3513, 0.4987], ["Ge", "2a", 0, 0.6738, 1.001], ["S", "2a", 0, 0.365, 0.8981], ["S", "2a", 0, 0.6926, 0.3473], ["S", "4b", 0.2289, 0.8319, 0.8797]], "relaxed_in": "r²SCAN", "starting_structure": "a measured one from the Crystallography Open Database"}, "values": {"band_gap_in_TASK_in_eV": 3.78, "excess_of_the_least_direct_gap_over_the_band_gap_in_TASK_in_eV": 0}, "notes_on_the_results": {"notes": ["Band gap in TASK, by VASP, on the structure that r²SCAN gave: 3.78 eV, direct, at Γ.", "Band gap in r²SCAN itself, by our DFT code in the ground state: 2.83 eV, direct, at Γ."]}, "run_times": {"this_calculation": ["VASP, TASK ground state and band-edge search (16 atoms, 36 k-points): 7.0 min on 16 vCPUs (AMD EPYC)."]}}